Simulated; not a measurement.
{"formula": "IrCuSn4", "space_group": "I4_1/amd", "property": "electric field gradients and quadrupole couplings", "method": {"name": "r²SCAN", "program": "dft", "known_error": "These runs use's own PAW data, which differ from the ground state's."}, "notes": ["The gradients are for atoms at rest. Vzz is the tensor's principal value of largest size. A coupling is the size of eQVzz/h, for the isotope's tabulated quadrupole moment Q (Stone, IAEA, INDC(NDS)-0833, 2021).", "Spin–orbit coupling is left out, which can move the gradients at and beside Ir and Sn. In our tests it moved some heavy elements' by next to nothing, and Bi's in Bi₂Se₃ by over half.", "The remaining notes are on the crystal's structure and ground state.", "r²SCAN puts grey tin, the reference for Sn, about 0.1 eV per atom too far below white tin, the metal (against the real difference in Mehl et al., arXiv:2010.07168). So a metal's formation energy can be about 0.1 eV too high for each Sn atom, as our fit to measured intermetallics also finds, with a wide scatter. That changes its energy above the hull only where elemental Sn is a competing phase."], "caution": "Some of these results are doubtful; see the notes after them.", "structure": {"origin_choice": 2, "cell": {"a": 6.368, "c": 12.831}, "sites": [["Ir", "4a", 0, 0.75, 0.125], ["Cu", "4b", 0, 0.25, 0.375], ["Sn", "16f", 0.2513, 0, 0]], "relaxed_in": "r²SCAN", "starting_structure": "a calculated one from the Alexandria database"}, "values": {"sites": {"Ir": {"Vzz_1e21_V_per_m2": -1.35, "asymmetry": 0.0, "Vzz_axis": "along c", "isotope": "191Ir", "quadrupole_coupling_size_MHz": 26.6, "highest_NQR_line_MHz": 13.3}, "Cu": {"Vzz_1e21_V_per_m2": 0.11, "asymmetry": 0.0, "isotope": "63Cu", "quadrupole_coupling_size_MHz": 0.566, "highest_NQR_line_MHz": 0.283}, "Sn": {"Vzz_1e21_V_per_m2": -6.76, "asymmetry": 0.82}}}, "ground_state": {"method": "r²SCAN", "program": "dft", "energy_above_hull_meV_per_atom": 46, "magnetic_order": "none"}, "notes_on_the_results": {"notes": ["At Ir, a coarser mesh of k-points changes the gradient by 13%.", "By Löwdin's projections in the DFT code, Ir's d orbitals hold 8.26 electrons, and dxy + dx²−y² − (dxz + dyz)/2 − dz² is +0.01, with z along the axis of Vzz. These counts move charge from anions to cations, so they compare only between sites with like neighbours, and to about 0.03 electron. A positive imbalance makes Vzz more positive, but uneven p orbitals, which aren't counted, often outweigh it.", "The gradient at Ir is less sure than the known error says.", "At Cu and Sn, a coarser mesh of k-points may change the gradient by up to a quarter, or by 0.04 × 10²¹ V/m² where it is small.", "Where the asymmetry is near 1, Vzz's sign and axis say little."]}, "run_times": {"this_property": ["r²SCAN single point with electric field gradients (12 atoms, 800 k-points): 1.9 min on 4 vCPUs (Intel Xeon).", "r²SCAN single point with electric field gradients on a coarser k-mesh as a check (12 atoms, 392 k-points): 33 s on 4 vCPUs (Intel Xeon).", "r²SCAN single point (12 atoms, 392 k-points): 57 s on 4 vCPUs (Intel Xeon).", "Together these used 14 vCPU-minutes."]}}